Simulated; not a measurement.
{"formula": "Tm4O4(BO3)Cl", "space_group": "P2_1/c", "property": "point defect", "of": {"defect": "Be on B's site"}, "method": {"name": "HSE06 supercell at one k-point, with the atoms held where r²SCAN left them after a search in PBEsol, and corrected for its size", "program": "VASP 6.6.1, with our DFT code for the band gap and the permittivities, and pydefect 0.10.1 for the correction"}, "notes": ["Charges from +1 to −1 were calculated, in a supercell of 104 atoms whose images lie 11.5 Å apart. There, at one mean-value k-point, away from Γ, VASP relaxed eight defect structures with PBEsol, and then, with r²SCAN, the best at each charge that the defect held. A relaxation stops, often at its first step in the second functional, once it is predicted to gain under 4 meV more in the first or 8 meV in the second, and that gain is counted. One that runs out of steps may have up to 50 meV left. The size correction (after Kumagai and Oba) uses a static permittivity of 9.2 to 12.7 by axis.", "This Be has no valence electron left to give once the defect's charge is −1, so at +1 the further holes are on the host's atoms. Only the nearest neighbours are listed, so longer bonds may be left out.", "The remaining notes are on the crystal's structure and ground state.", "Tm is calculated as trivalent, with its 4f electrons held in the core, so their moment and levels are left out. Its PAW file is pslibrary's, regenerated with an added f projector that was set by agreement with VASP.", "Tm's empty 4f level may really lie below the conduction band, and narrow the gap.", "The gap in r²SCAN is usually too narrow, unless a real 4f level lies inside it."], "caution": "Some of these results are doubtful; see the notes after them.", "structure": {"cell": {"a": 8.403, "b": 7.875, "c": 11.953, "beta": 118.92}, "sites": [["Tm", "4e", 0.0677, 0.1403, 0.4184], ["Tm", "4e", 0.0722, 0.6169, 0.4067], ["Tm", "4e", 0.295, 0.1239, 0.7768], ["Tm", "4e", 0.3178, 0.6147, 0.7778], ["B", "4e", 0.3701, 0.1317, 0.0859], ["O", "4e", 0.04, 0.1226, 0.5971], ["O", "4e", 0.0765, 0.6205, 0.5928], ["O", "4e", 0.1809, 0.1176, 0.2825], ["O", "4e", 0.1874, 0.6374, 0.2716], ["O", "4e", 0.2705, 0.1091, 0.9559], ["O", "4e", 0.3869, 0.2072, 0.6334], ["O", "4e", 0.4415, 0.5022, 0.6674], ["Cl", "4e", 0.3802, 0.6552, 0.0293]], "relaxed_in": "r²SCAN", "starting_structure": "a calculated one from the Materials Project"}, "values": {"host_band_gap_eV": 6.53, "stable_charges": [1, 0, -1], "transition_levels": [{"charges": "+1/0", "above_valence_band_eV": 0.99, "below_conduction_band_eV": 5.54}, {"charges": "0/-1", "above_valence_band_eV": 1.01, "below_conduction_band_eV": 5.53}]}, "ground_state": {"method": "r²SCAN", "program": "our DFT code", "energy_above_hull_meV_per_atom": 2, "magnetic_order_without_4f_moments": "none"}, "notes_on_the_results": {"notes": ["VASP then ran HSE06 on three of the defect's structures and on the perfect cell, with the atoms held. Those are the states that were stable in r²SCAN or might become so, and the hybrid hasn't tested any other charge. The valence-band top is the perfect cell's highest level, moved by r²SCAN's step from its k-point to the true top, and the gap of 6.5 eV is HSE06's by our DFT code. The 4f electrons of Tm are held in the core, so any band edge, level or trapping that they would bring is left out.", "As the Fermi level rises through the gap, the defect's charge goes from +1 to 0, then −1. (+1/0) lies 0.99 eV above the valence-band top and 5.54 eV below the conduction-band bottom. (0/−1) lies 1.01 eV above the valence-band top and 5.53 eV below the conduction-band bottom.", "Counting from the valence-band top, the study from r²SCAN's energies, in the same gap, has (+1/0) at 0.65 eV; (0/−1) at 1.15 eV.", "At a charge of −1, it has 3 O at 1.50 to 1.52 Å, where B had 3 O at 1.37 Å. At a charge of 0, with one unpaired electron and 84% of the atoms' spin on two O, it has 3 O at 1.47 to 1.50 Å, where B had 3 O at 1.37 Å. At a charge of +1, it has 3 O at 1.46 to 1.62 Å, where B had 3 O at 1.37 Å, and lies 0.7 Å off the site, and one O atom has moved 0.7 Å off its site, and two O have formed a bond of 1.51 Å.", "The charge 0 is stable by only 0.01 eV, which is within this method's error, so it may not be stable at all. In the study in r²SCAN, the last hole at a charge of +1 is bound hardly more deeply, if at all, than one that traps itself in the perfect crystal, which gains 0.88 eV with its self-interaction avoided. So it may belong or pass to the host, and that charge may not be stable. HSE06 often makes so wide a gap too narrow, by a few tenths of an eV or, in the widest, by over 2 eV, so levels may lie further from one edge or both than is given, and one just inside the true gap may be missed."], "on_the_method": {"known_error": "Only two deep acceptors' levels were checked, which were 0.06 and 0.13 eV deeper than measured."}}, "run_times": {"this_property": ["Our DFT code, r²SCAN single point (52 atoms, 18 k-points): 16 s on 16 vCPUs (AMD EPYC).", "Our DFT code, HSE06 single point with band energies (52 atoms, 12 k-points, bands at 1 k-point): 3.5 min on 32 vCPUs (AMD EPYC).", "Our DFT code, r²SCAN single point with band energies (52 atoms, 30 k-points, bands at 4 k-points): 17 s on 16 vCPUs (AMD EPYC).", "Our DFT code, r²SCAN DFPT Γ-point phonons, permittivity and Born charges with their ground state (52 atoms, 18 k-points, 32-point k-mesh for the field's response in a reduced basis): 62 min on 16 vCPUs (AMD EPYC).", "pydefect, finite-size charge corrections, 9 runs: 2 to 3 s each on 4 vCPUs (AMD EPYC), summing to 22 s.", "Its runs, timed or not, include those on the perfect crystal, and the semilocal search for the defect's structures."]}}